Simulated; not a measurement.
{"formula": "Al(OH)3", "space_group": "P2_12_12_1", "property": "refractive index and optical absorption", "method": {"name": "r²SCAN by independent particles, moved to HSE06's gap, without excitons, local fields, phonons or spin–orbit coupling", "program": "dft", "known_error": "In our tests on 54 crystals with direct gaps over 1.2 eV, it missed the refractive index measured below the gap by 3% on average, while Abbe numbers were about a quarter too high, and absorption near the edge was often only half the measured."}, "notes": ["The onsets share the error of HSE06's gap. In our tests on 19 crystals other than halides to which it gave over 6 eV, HSE06 missed the measured gap, mostly an edge of absorption, by 0.65 eV on average, and was usually too narrow.", "The remaining notes are on the crystal's structure and ground state.", "The gap in r²SCAN is typically 20 to 30% too narrow, by our tests."], "structure": {"cell": {"a": 5.055, "b": 5.12, "c": 7.238}, "sites": [["Al", "4a", 0.2477, -0.0002, 0.4995], ["O", "4a", 0.07, 0.3163, 0.4373], ["O", "4a", 0.0826, 0.3194, 0.0569], ["O", "4a", 0.1352, 0.0357, 0.75], ["H", "4a", 0.0362, 0.1987, 0.7531], ["H", "4a", 0.0779, 0.3294, 0.3017], ["H", "4a", 0.2112, 0.4556, 0.0222]], "relaxed_in": "r²SCAN", "starting_structure": "a calculated one from the Materials Project"}, "values": {"refractive_index_at_long_wavelengths": 1.61, "electronic_permittivity": 2.59, "refractive_index_at_589_nm": 1.62, "refractive_index_at_589_nm_by_polarisation": {"along a": 1.6, "along b": 1.62, "along c": 1.63}, "birefringence_at_long_wavelengths": 0.021, "birefringence_at_589_nm": 0.022, "abbe_number": 97, "onset_of_direct_absorption_at_1_per_μm_eV": 7.96, "onset_above_band_gap_eV": 0.07, "onset_of_direct_absorption_at_10_per_μm_eV": 8.6, "direct_absorption_at_589_nm_per_μm": 0, "efficiency_of_an_ideal_solar_cell_0.5_μm_thick_by_direct_absorption_percent": 0.0}, "measured": ["Measured on Al(OH)3 (bayerite, P21/c): refractive index 1.583 (at 589 nm, single value).", "Measured on Al(OH)3 (phase not stated): refractive index 1.57 (powder).", "Measured on Al(OH)3 (gibbsite, P21/c): refractive index 1.57 (at 589 nm, single value).", "Measured on Al(OH)3 (gibbsite, P21/c): refractive index 1.566 (at 589 nm).", "Measured on Al(OH)3 (gibbsite, P21/c): refractive index 1.57 (average index).", "Measured on Al(OH)3 (bayerite, P21/c): refractive index 1.583 (at 589 nm, average index).", "Measured on Al(OH)3 (gibbsite, P21/c): refractive index 1.59 (at 589 nm).", "Measured on Al(OH)3 (bayerite, P21/c): refractive index 1.55 (at 589 nm, mean index, precipitate dried with alcohol and ether).", "Measured on Al(OH)3 (gibbsite, P21/c): refractive index 1.566 (at 589 nm, single listed index).", "Measured on Al(OH)3 (gibbsite, P21/c): size of the birefringence 0.02 (at 589 nm).", "Measured on Al(OH)3 (gibbsite, P21/c): size of the birefringence 0.023 (single crystal, at 589 nm, maximum birefringence).", "Measured on Al(OH)3 (gibbsite, P21/c): size of the birefringence 0.021 (at 589 nm)."], "ground_state": {"method": "r²SCAN", "program": "dft", "energy_above_hull_meV_per_atom": 0, "magnetic_order": "none"}, "notes_on_the_results": {"notes": ["Every transition is moved up by 1.19 eV, which makes the least direct gap 7.93 eV, as in HSE06. The band gap in HSE06 is 7.90 eV, and without phonons nothing is absorbed between the two.", "The transition across r²SCAN's least direct gap, at Γ, is allowed: its Kane energy 2|p|²/m is 3.48 eV, as a mean over polarisations (10 along a, 0.00 along b and 0.00 along c). That is summed over the 2 transitions within about 0.03 eV of the lowest. Another strong transition lies only 0.05 eV higher, and isn't counted.", "Some polarisation reaches 1 per μm at 7.93 eV, and at 8.23 eV all of them do, a spread of 0.30 eV. By axis, it is first reached at 7.93 eV along a, 8.23 eV along b and 7.98 eV along c.", "Up to 15 eV, the mean ε₂, smoothed, has a peak of 2.7 at 13.1 eV."]}, "run_times": {"this_property": ["HSE06 single point with band energies (28 atoms, 36 k-points, bands at 8 k-points): 22 s on 16 vCPUs (AMD EPYC).", "r²SCAN single point with independent-particle optics, 2 runs (28 atoms, 96 k-points): 18 s (1 k-point for the optics, 45 empty bands) and 2.5 min (61 empty bands) on 4 vCPUs (AMD EPYC).", "Together these used 17 vCPU-minutes."]}}